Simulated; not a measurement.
{"formula": "Cr2GeC", "space_group": "P6_3/mmc", "property": "relaxed structure and formation energy", "method": {"name": "r²SCAN", "program": "dft", "known_error": "On magnetic metals in our tests, it missed measured formation enthalpies by 0.08 eV per atom and volumes by 2% on average. Its competing phases and elements may have used any of our builds. Put on one zero, their energies agreed within 0.13 meV per atom in nine of ten, but about one magnetic run in fifty ended in another state."}, "notes": ["A learned potential took the relaxation's first steps, and DFT finished it. No distortion of lower symmetry was looked for, except any that an order of spins or orbitals brings, so the crystal may be unstable against one.", "The hull is built from a list of measured and predicted phases of these elements, in the same method. Most of those were relaxed by a learned potential and then loosely by DFT, which in a few left the potential's cell as it was.", "In our tests the cohesive energies of 22 transition metals missed by 0.4 eV per atom on average, and a compound carries its elements' errors in proportion.", "The states at the Fermi level are averaged over about 0.1 eV.", "Our list of phases has no other structure of this formula, so none was compared.", "r²SCAN puts the magnetic metals Cr, Fe and Co too low in energy beside many of their compounds, so one that has been made can seem unstable, most of all where that element is among its competing phases. In our tests, the formation energies of CoSb, Co₂P, Zr₂Co, HfCo₂, FeGe, FeSi and Cr₃Si lay about 0.1 to 0.2 eV per atom above measured ones, but those of Pt's alloys with Cr or Fe (CrPt₃, FePt, FePt₃ and Fe₃Pt) lay about as far below.", "r²SCAN can give a metal moments that are too large, or that the real one lacks, and can choose the wrong order."], "structure": {"cell": {"a": 3.024, "c": 12.039}, "sites": [["Cr", "4f", "1/3", "2/3", 0.585], ["Ge", "2c", "1/3", "2/3", 0.25], ["C", "2a", 0, 0, 0]], "relaxed_in": "r²SCAN", "before_relaxation": {"source": "a calculated one from the Materials Project", "space_group": "P6_3/mmc", "cell": {"a": 2.982, "c": 12.217}, "sites": [["Cr", "4f", "1/3", "2/3", 0.5888], ["Ge", "2c", "1/3", "2/3", 0.25], ["C", "2a", 0, 0, 0]]}}, "values": {"formation_energy_eV_per_atom": -0.043, "energy_above_hull_meV_per_atom": 0, "cohesive_energy_eV_per_atom": 4.66, "band_gap_eV": 0.0, "states_at_fermi_level_per_eV_per_atom": 0.71, "unenhanced_sommerfeld_coefficient_mJ_per_K2_per_mol_of_atoms": 1.67, "density_g_per_cm3": 6.57, "volume_Å3_per_atom": 11.92, "magnetic_order": "antiferromagnetic", "kind_of_order_is_decided_in_this_method": true, "net_moment_μB_per_formula_unit": 0.0, "dimensions_of_bonding": 3, "is_polar": false, "nearest_neighbours_Å": {"Cr–C": 2.02, "Cr–Ge": 2.64}, "neighbours": {"Cr": "3 C at 2.02 Å, 3 Ge at 2.64 Å and 9 Cr (3 at 2.69 and 6 at 3.02 Å)", "Ge": "6 Cr at 2.64 Å and 6 Ge at 3.02 Å [anticuboctahedron]", "C": "6 Cr at 2.02 Å [CCr₆ octahedron, angles 83 to 97°]"}, "lowest_mixture_of_other_formulas": [{"formula": "Cr3GeC", "space_group": "Cmcm", "share_of_atoms": 0.833, "formation_energy_eV_per_atom": -0.04, "structure_is_from": "the Materials Project"}, {"formula": "C", "share_of_atoms": 0.083}, {"formula": "Ge", "share_of_atoms": 0.083}], "energy_above_that_mixture_meV_per_atom": -10}, "measured": ["Measurements find no magnetic order, down to 2 K, by SQUID magnetometry, on a polycrystal (Liu et al., Physical Review B, 2014).", "The measured bulk modulus is 169 GPa, at room temperature, by compression in a diamond anvil (Phatak et al., Journal of Alloys and Compounds, 2008).", "Another published value of the bulk modulus is 182 GPa (quoted by Mattesini and Magnuson, arXiv:1312.0890, 2013).", "The measured hardness is 2.5 GPa, a steady-state Vickers hardness, by indentation, on a polycrystal (Amini et al., Journal of Materials Research, 2008).", "The measured Debye temperature is 460 K, from the low-temperature heat capacity, on a polycrystal (Piwowar et al., Bulletin of the American Physical Society, 2009).", "Measured: Sommerfeld coefficient 6.53 mJ/(K²·mol of atoms) (Cr2AlC type, specific heat).", "Measured: band gap 0 eV (Cr2AlC type, a metal, no gap).", "Measured: density 6.88 g/cm³.", "Measured: density 6.9 g/cm³ (211 MAX phase).", "Measured: density 6.86 g/cm³ (H-phase, x-ray density)."], "notes_on_the_results": {"notes": ["Through its 3 C, Cr shares edges with 3 Cr, and corners with 9 Cr (Cr–C–Cr 97 to 180°). That count leaves out Ge.", "The formation energy is relative to antiferromagnetic bcc Cr, diamond Ge and graphite.", "The relaxed crystal is itself among the listed phases, one from the Materials Project, and the Materials Project or the COD lists a sample in its space group."]}, "run_times": {"relaxation_and_ground_state": ["r²SCAN single point, 21 runs (8 atoms): from 6 s (128 k-points, spin-polarised) to 24 s (1,024 k-points, spin-polarised) on 4 vCPUs, summing to 4.4 min.", "r²SCAN single point, 8 runs (16 atoms, spin-polarised): from 11 s (392 k-points, light settings) to 30 s (462 k-points) on 16 vCPUs (AMD EPYC), summing to 1.9 min.", "r²SCAN relaxation, 10 runs (spin-polarised): from 9 s (8 atoms, 676 k-points, 7 steps) to 60 s (16 atoms, 192 k-points, 5 steps) on 16 vCPUs, summing to 4.6 min.", "r²SCAN relaxation (8 atoms, 588 k-points, spin-polarised, 9 steps): 2.2 min on 16 vCPUs (AMD EPYC).", "r²SCAN single point with band energies (8 atoms, 1,024 k-points, bands at 216 k-points, spin-polarised): 16 s on 16 vCPUs (AMD EPYC).", "Together these used 2.7 vCPU-hours."]}}